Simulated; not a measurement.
{"formula": "KLaGeS4", "space_group": "P2_1", "property": "spontaneous polarisation and its reversal", "method": {"name": "r²SCAN+rVV10, by the Berry phase along a path from a relaxed non-polar structure, at 0 K", "program": "The DFT code, with our own scripts for that structure, the path, the branch and the barrier", "known_error": "In our tests on 22 ferroelectric phases, the polarisation at 0 K was typically 28% from the one measured at finite temperature and usually too high, by half or more in all five with barriers under 5 meV per atom. At worst it was 6.6 times the measured one in SrBi₂Ta₂O₉ and 3.5 times in Sn₂P₂S₆, or 1.9 and 2.3 times other published values, which we took up only after seeing those misses. No measurement tests the barrier or the field."}, "notes": ["The polarisation is the change from the reference, a non-polar structure halfway to the reversed crystal, on the one branch that the Berry phase follows over 6 points of a path from there to the crystal, which are interpolated and not relaxed. It is the charge that this route carries, and one that moves other atoms, or turns whole molecules, can give another size or the opposite sign.", "The reference was relaxed with its symmetry held, and is given with its own axes, origin and order of sites.", "The shifts of the crystal's sites run from the reference to the crystal, and are measured from the mean of the S atoms.", "The reference is the top of the path. Another route could be easier.", "The ideal field comes from the path's steepest slope of the energy against the polarisation, with the whole crystal turning over at once. Real crystals switch at far lower fields, by moving the walls between domains, if they don't break down first.", "Of six far references that were found, DFT was given only the two that a learned potential, PET-OMat, chose after relaxing each itself. No value here is the potential's.", "The remaining notes are on the crystal's structure and ground state.", "The gap in r²SCAN+rVV10 is typically 20 to 30% too narrow, by our tests."], "caution": "Some of these results are doubtful; see the notes after them.", "values": {"spontaneous_polarisation_μC_per_cm2": 7.5, "switching_barrier_upper_bound_meV_per_atom": 2.2, "polar_well_depth_upper_bound_meV_per_atom": 2.2, "ideal_switching_field_upper_bound_MV_per_cm": 2.8, "its_components_along_the_axes_μC_per_cm2": {"b": 7.5}, "quanta_between_branches_μC_per_cm2": {"b": 29.3}, "shifts_along_the_polarisation_Å": {"K": 0.11, "La": 0.2, "Ge": 0.03, "S1": 0.01, "S2": -0.23, "S3": 0.12, "S4": 0.1}, "reference_band_gap_eV": 2.56, "reference_energy_above_the_crystal_meV_per_atom": 2.2, "reference_structure": {"space_group": "P2_1/m", "cell": {"a": 6.664, "b": 6.634, "c": 8.621, "beta": 107.42}, "sites": [["K", "2e", 0.2323, 0.25, 0.4355], ["La", "2e", 0.2656, 0.25, 0.9445], ["Ge", "2e", 0.7158, 0.25, 0.811], ["S", "2e", 0.9047, 0.25, 0.0719], ["S", "2e", 0.9132, 0.25, 0.6498], ["S", "4f", 0.4967, 0.5076, 0.7717]]}}, "structure": {"cell": {"a": 6.664, "b": 6.704, "c": 8.609, "beta": 107.6}, "sites": [["K", "2a", 0.2311, 0, 0.4347], ["La", "2a", 0.2674, 0.0132, 0.9451], ["Ge", "2a", 0.2837, 0.4869, 0.1884], ["S", "2a", 0.0865, 0.4844, 0.3496], ["S", "2a", 0.0912, 0.4485, 0.9292], ["S", "2a", 0.481, 0.7438, 0.7661], ["S", "2a", 0.4853, 0.7549, 0.2217]], "relaxed_in": "r²SCAN+rVV10", "starting_structure": "a calculated one from the Materials Project"}, "ground_state": {"method": "r²SCAN+rVV10", "program": "dft", "energy_above_hull_meV_per_atom": 0, "magnetic_order": "none"}, "notes_on_the_results": {"notes": ["The path has a gap at every point that was calculated.", "The search went on to far references, which take a large shear, or a shift of over 1.2 Å for some atom or 0.56 Å as a root mean square. Their paths' values are printed only for comparison, since a real crystal may well not switch by so long a route.", "A far one, in space group P-42_1m, lies 386 meV per atom above the crystal. Its unrelaxed path's barrier is 386 meV per atom, and it carries 66.1 μC/cm².", "A far one, in space group P2_12_12, lies 106 meV per atom above the crystal. Its unrelaxed path's barrier is 472 meV per atom, and it carries 51.1 μC/cm²."]}, "run_times": {"this_property": ["r²SCAN+rVV10 relaxation, 5 runs (14 atoms): from 10 s (24 k-points, 5 steps) to 37 s (36 k-points, 10 steps) on 16 vCPUs (AMD EPYC), summing to 1.9 min.", "r²SCAN+rVV10 single point (14 atoms, 120 k-points): 9 s on 16 vCPUs (AMD EPYC).", "r²SCAN+rVV10 single point (14 atoms, 96 k-points): 68 s on 4 vCPUs (AMD EPYC).", "r²SCAN+rVV10 single point with band energies, 4 runs (14 atoms): from 7 s (24 k-points, bands at 23 k-points) to 19 s (36 k-points, bands at 67 k-points) on 16 vCPUs (AMD EPYC), summing to 53 s.", "r²SCAN+rVV10 single point with band energies, 2 runs (14 atoms): 15 s (24 k-points, bands at 4 k-points) and 23 s (36 k-points, bands at 17 k-points) on 4 vCPUs (AMD EPYC).", "r²SCAN+rVV10 single point with Berry-phase polarisation, 15 runs (14 atoms, 48 k-points): 56 s to 4.5 min each on 4 vCPUs (AMD EPYC), summing to 28 min.", "r²SCAN+rVV10 single point with Berry-phase polarisation, 10 runs (14 atoms, 5×5×5 k-mesh): 40 to 94 s each on 16 vCPUs, summing to 8.4 min.", "The learned potential PET-OMat, screening of polarisation-switching paths (14 atoms, 6 paths): 30 s on 4 vCPUs (Intel Xeon).", "Together these used 5.0 vCPU-hours."]}}